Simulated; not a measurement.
{"formula": "BaPdZn2Ga", "space_group": "P4/mmm", "property": "orbital make-up of the electronic states", "method": {"name": "r²SCAN, with Löwdin's projections of the states", "program": "our DFT code", "known_error": "In our tests on 61 crystals, our DFT code and VASP agreed within 0.05 eV on a centre and 1 point on a share nine times in ten, but another choice of orbitals often changes a share by 10 to 60% of itself, and typically moves a centre by 0.1 eV, or by 0.3 for an early metal's d and 0.7 for a metal's p."}, "notes": ["Our DFT code projects the states on free atoms' orbitals, made orthogonal by Löwdin's method, and our own script averages over energy, so counts and shares are approximate.", "A shell's centre is the mean energy of the middle 80% of its filled states, over all its element's atoms, and its marks are the means around their 10% and 90% points. Its count includes its share of the bonds, so a formally empty shell has one too.", "In our tests against measurement (in arXiv:1505.05245 and arXiv:2007.11150), r²SCAN put the d states of Zn and Cd 1.6 to 3.2 eV too high.", "Energies are from the Fermi level, and states are counted down to −12 eV, or −17 for Ba 5p, Zn 3d, Ga 4s and Ga 4p. A shell may have gaps between its marks, so its centre is a mean and needn't be a level. Weight in a distant band can pull a mark far out, and the centre too.", "Densities of states are of both spins, and are converged to about 5%, except beside narrow peaks and in dips. Those at the Fermi level are averaged over about 0.1 eV, so beside a steep edge they take in its tail.", "The rest of the states lies in shells that aren't named, such as most elements' outer s, or in no orbital, as between the atoms. Most metals' empty p shells aren't projected on, so their neighbours' counts and shares take in part of that weight.", "The empty d shell of Ba is projected on for the shares, and not for the counts.", "The d shell of Ba is wide enough to take in part of the neighbours' states, so its weight at the Fermi level can be too high.", "These states are calculated without spin–orbit coupling, which would split Ba 5p."], "caution": "The crystal's structure or ground state is in some doubt; see the notes after the results.", "structure": {"cell": {"a": 4.912, "c": 4.826}, "sites": [["Ba", "1a", 0, 0, 0], ["Pd", "1d", 0.5, 0.5, 0.5], ["Zn", "2e", 0, 0.5, 0.5], ["Ga", "1c", 0.5, 0.5, 0]], "relaxed_in": "r²SCAN", "starting_structure": "a calculated one from the Alexandria database"}, "values": {"filled_shells": {"Ba 5p": {"electrons_per_atom": 6.0, "centre_eV": -14.04, "lower_mark_eV": -14.1, "upper_mark_eV": -13.8}, "Pd 4d": {"electrons_per_atom": 9.4, "centre_eV": -4.01, "lower_mark_eV": -5.6, "upper_mark_eV": -3.1}, "Zn 3d": {"electrons_per_atom": 10.0, "centre_eV": -7.46, "lower_mark_eV": -7.7, "upper_mark_eV": -7.2}, "Ga 4s": {"electrons_per_atom": 1.5, "centre_eV": -6.29, "lower_mark_eV": -7.9, "upper_mark_eV": -2.8}, "Ga 4p": {"electrons_per_atom": 2.7, "centre_eV": -2.34, "lower_mark_eV": -6.0, "upper_mark_eV": -0.3}}, "states_at_the_fermi_level_per_eV_per_atom": 0.6, "mean_states_per_eV_per_atom_in_ranges_from_the_fermi_level": {"−1.5 to 0 eV": 0.38, "−0.3 to 0 eV": 0.56, "0 to 0.3 eV": 0.53, "0 to 1.5 eV": 0.47}, "shares_at_the_fermi_level_percent": {"Ba 5d": 51, "Ga 4p": 21, "Pd 4d": 8, "Ga 4s": 1, "Zn 3d": 1, "the rest": 18}, "states_at_the_fermi_level_per_eV_per_atom_of_its_element": {"Ba 5d": 1.53, "Pd 4d": 0.23, "Zn 3d": 0.009, "Ga 4s": 0.028, "Ga 4p": 0.64}}, "ground_state": {"method": "r²SCAN", "program": "our DFT code", "energy_above_hull_meV_per_atom": 121, "magnetic_order": "ferromagnetic", "kind_of_order_is_decided_in_this_method": false}, "notes_on_the_results": {"notes": ["Within 1.5 eV of the Fermi level the density of states, per eV and atom and averaged over about 0.1 eV, is highest (0.62) at +0.05 eV. Within 1.5 eV of the Fermi level it is lowest (0.26) at −0.50 eV.", "The remaining notes are on the crystal's structure and ground state.", "The magnetic order is undecided, since the lowest states are too close to rank with confidence. DFT often gives a metal weak moments that the real one lacks, so this one's may not be real."]}, "run_times": {"this_property": ["Our DFT code, r²SCAN single point with density of states, 4 runs (5 atoms, 14×14×14 k-mesh for the density of states, spin-polarised): from 20 s (392 k-points) to 82 s (11×11×11 k-mesh) on 16 vCPUs (Intel Xeon), summing to 3.2 min.", "Of these, the runs added for the analysis of the shells (methods run: r²SCAN) used 24 vCPU-minutes.", "Of these, the runs added for the analysis of the Fermi level (methods run: r²SCAN) used 27 vCPU-minutes.", "A calculation may also rest on runs that weren't added for it."]}}